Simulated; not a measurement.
{"formula": "C14H12CdN8S2", "space_group": "P-1", "property": "orbital make-up of the electronic states", "method": {"name": "r²SCAN+rVV10, with Löwdin's projections of the states", "program": "our DFT code", "known_error": "In our tests on 61 crystals, our DFT code and VASP agreed within 0.05 eV on a centre and 1 point on a share nine times in ten, but another choice of orbitals often changes a share by 10 to 60% of itself, and typically moves a centre by 0.1 eV, or by 0.3 for an early metal's d and 0.7 for a metal's p."}, "notes": ["Our DFT code projects the states on free atoms' orbitals, made orthogonal by Löwdin's method, and our own script averages over energy, so counts and shares are approximate.", "A shell's centre is the mean energy of the middle 80% of its filled states, over all its element's atoms, and its marks are the means around their 10% and 90% points. Its count includes its share of the bonds, so a formally empty shell has one too.", "What a shell has below the lowest energy that is counted, as in the 2s bands of N, O and F, is left out, so its count can be short.", "In our tests against measurement (in arXiv:1505.05245 and arXiv:2007.11150), r²SCAN put the d states of Zn and Cd 1.6 to 3.2 eV too high.", "Energies are from the valence-band top, and states are counted down to −12 eV, or −17 for Cd 4d. A shell may have gaps between its marks, so its centre is a mean and needn't be a level. Weight in a distant band can pull a mark far out, and the centre too.", "The shares of the highest filled and the lowest empty state are means over any states that are degenerate with them. Those within 0.3 eV can differ, since a flatter band nearby can outweigh that state.", "The rest of the states lies in shells that aren't named, such as most elements' outer s, or in no orbital, as between the atoms. Most metals' empty p shells aren't projected on, so their neighbours' counts and shares take in part of that weight.", "The remaining notes are on the crystal's structure and ground state.", "The gap in r²SCAN+rVV10 is typically 20 to 30% too narrow, by our tests."], "values": {"filled_shells": {"Cd 4d": {"electrons_per_atom": 10.0, "centre_eV": -7.1, "lower_mark_eV": -8.0, "upper_mark_eV": -5.5}, "C 2p": {"electrons_per_atom": 2.6, "centre_eV": -5.21, "lower_mark_eV": -9.3, "upper_mark_eV": -1.8}, "N 2p": {"electrons_per_atom": 3.5, "centre_eV": -3.98, "lower_mark_eV": -8.8, "upper_mark_eV": -0.6}, "H 1s": {"electrons_per_atom": 0.7, "centre_eV": -5.59, "lower_mark_eV": -9.5, "upper_mark_eV": -3.0}, "S 3p": {"electrons_per_atom": 4.4, "centre_eV": -2.09, "lower_mark_eV": -6.1, "upper_mark_eV": -0.5}}, "shares_within_0.3_eV_of_the_valence_band_top_percent": {"N 2p": 62, "C 2p": 19, "S 3p": 4, "H 1s": 1, "the rest": 15}, "shares_within_0.3_eV_of_the_conduction_band_bottom_percent": {"C 2p": 59, "N 2p": 36, "H 1s": 3, "the rest": 3}, "shares_of_the_highest_filled_state_percent": {"N 2p": 66, "C 2p": 16, "the rest": 17}, "shares_of_the_lowest_empty_state_percent": {"C 2p": 57, "N 2p": 37, "H 1s": 3, "the rest": 3}}, "structure": {"cell": {"a": 5.959, "b": 7.328, "c": 10.306, "alpha": 70.77, "beta": 81.74, "gamma": 84.43}, "sites": [["Cd", "1a", 0, 0, 0], ["C", "2i", 0.1018, 0.2002, 0.3646], ["C", "2i", 0.1175, 0.1133, 0.2612], ["C", "2i", 0.2196, 0.7328, 0.8048], ["C", "2i", 0.2319, 0.6452, 0.703], ["C", "2i", 0.2733, 0.2885, 0.5461], ["C", "2i", 0.2771, 0.162, 0.4589], ["C", "2i", 0.5009, 0.2249, 0.8837], ["N", "2i", 0.0433, 0.8532, 0.8223], ["N", "2i", 0.0735, 0.6778, 0.6187], ["N", "2i", 0.319, 0.1648, 0.9096], ["N", "2i", 0.4196, 0.0179, 0.4554], ["H", "2i", 0.1236, 0.2634, 0.6236], ["H", "2i", 0.2607, 0.016, 0.2471], ["H", "2i", 0.252, 0.4403, 0.4834], ["H", "2i", 0.35, 0.7057, 0.8732], ["H", "2i", 0.375, 0.5472, 0.6893], ["H", "2i", 0.4258, 0.2608, 0.5976], ["S", "2i", 0.2485, 0.6853, 0.1584]], "relaxed_in": "r²SCAN+rVV10", "starting_structure": "a measured one from the Crystallography Open Database"}, "ground_state": {"method": "r²SCAN+rVV10", "program": "our DFT code", "energy_above_hull_meV_per_atom": 273, "magnetic_order": "none"}, "notes_on_the_results": {"notes": ["The remaining notes are on the crystal's structure and ground state.", "Its volume ends 5% smaller than in the measured structure from which it began. The calculation leaves out thermal and zero-point expansion."]}, "run_times": {"this_property": ["Our DFT code, r²SCAN+rVV10 single point with density of states (37 atoms, 60 k-points, 480-point k-mesh for the density of states): 77 s on 16 vCPUs (AMD EPYC)."]}}